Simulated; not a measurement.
{"formula": "Gd(SO4)(OH)", "space_group": "P2_1/c", "property": "surface energy and band edges", "of": {"face": "(1 0 -2)", "termination": "O, with O at 0.61 Å and H at 0.95 Å beneath it as cut"}, "method": {"name": "r²SCAN on a slab, with HSE06 for the band edges that are marked so", "program": "dft", "known_error": "Magnets with a gap are untested, and on ten faces of other crystals ionisation energies were on average 0.8 eV too low in r²SCAN and 0.4 eV off in HSE06, and up to 1.7 and 1.1 too low."}, "notes": ["The slab was started in the crystal's magnetic order, and no other was tried at the face.", "The band edges are the crystal's own, and leave out the face's states in the gap.", "The moments are sizes, for each element's outermost atoms, however deep those lie. Each is within a sphere whose radius is about 0.4 of its atom's shortest bond, so a change in that bond at the face changes the value by that alone.", "The cut isn't flat, but goes round some atoms.", "The cut breaks 14.4 Gd–O (2.39 to 2.76 Å) bonds per nm², for the two new faces together.", "The slab's atoms weren't shaken in DFT, so any distortion that orders the orbitals at the face may have been missed. In our tests with a U on six faces whose ions have a choice of orbitals, shaking lowered two surface energies, by 12 and 23%.", "The slab is bare and stoichiometric. A learned potential (PET-OMat, with Tb for Gd) chose its cut and starting positions, from which r²SCAN relaxed it, with its middle held. A reconstruction may have been missed.", "The remaining notes are on the crystal's structure and ground state.", "The gap in r²SCAN is typically 20 to 30% too narrow, by our tests.", "r²SCAN can choose the wrong magnetic order, or give one to a crystal that really has none."], "caution": "Some of these results are doubtful; see the notes after them.", "structure": {"cell": {"a": 4.413, "b": 12.254, "c": 6.953, "beta": 111.02}, "sites": [["Gd", "4e", 0.1639, 0.0618, 0.3014], ["H", "4e", 0.2128, 0.6541, -0.0206], ["S", "4e", 0.4119, 0.1475, 0.8917], ["O", "4e", 0.1982, 0.0687, 0.9511], ["O", "4e", 0.2353, 0.2503, 0.8268], ["O", "4e", 0.235, 0.5826, 0.0432], ["O", "4e", 0.2917, 0.6661, 0.431], ["O", "4e", 0.4808, 0.0991, 0.7176]], "relaxed_in": "r²SCAN", "starting_structure": "a measured one from the Crystallography Open Database", "slab": {"atoms": 192, "thickness_A": 19.0, "surface_cell": {"a": 9.07, "b": 12.25, "gamma": 90.0}}}, "values": {"surface_energy_J_per_m2": 0.31, "ionisation_energy_eV": 7.88, "electron_affinity_eV": 3.17, "ionisation_energy_hse06_eV": 8.75, "electron_affinity_hse06_eV": 1.26, "gap_at_face_eV": 4.19, "filled_surface_states_above_valence_top_eV": 0.52, "tensile_surface_stress_averaged_over_directions_N_per_m": 1.2, "outer_atoms_move_out_from_slab_middle_A": {"O": -0.32}, "moment_within_spheres_of_topmost_atoms_μB": {"Gd": 6.86}, "their_moment_within_spheres_in_the_crystal_μB": {"Gd": 6.88}}, "ground_state": {"method": "r²SCAN", "program": "dft", "energy_above_hull_meV_per_atom": 0, "magnetic_order": "antiferromagnetic", "kind_of_order_is_decided_in_this_method": false}, "notes_on_the_results": {"notes": ["Relaxing moves H atoms by up to 1.7 Å, so the values are of a face that has rearranged, and may no longer end as it was cut.", "The remaining notes are on the crystal's structure and ground state.", "The magnetic order is undecided, since the lowest states are too close to rank with confidence."]}, "run_times": {"this_property": ["The learned potential PET-OMat, first guess at the structure, which DFT may not use (32 atoms): 15 s on 4 vCPUs (AMD EPYC).", "The learned potential PET-OMat, screening and relaxations of candidate slabs, 4 runs: from 4.5 min (at most 96 atoms, 1 face) to 21 min (at most 200 atoms, 6 faces) on 16 vCPUs (AMD EPYC), summing to 47 min.", "r²SCAN relaxation in a fixed cell, 6 runs (spin-polarised, cell with vacuum): from 2.0 min (64 atoms, 8 k-points, 8 steps) to 13 min (160 atoms, 6 k-points, 8 steps) on 16 vCPUs, summing to 28 min.", "r²SCAN single point, 12 runs (spin-polarised): from 20 s (32 atoms, 36 k-points) to 5.2 min (192 atoms, 6 k-points, cell with vacuum) on 16 vCPUs, summing to 20 min.", "r²SCAN single point with band energies, 4 runs (spin-polarised): from 16 s (32 atoms, 20 k-points, bands at 1 k-point) to 20 min (192 atoms, 6 k-points, bands at 12 k-points, cell with vacuum) on 16 vCPUs, summing to 35 min.", "r²SCAN single point with band energies (32 atoms, 18 k-points, bands at 1 k-point, spin-polarised): 32 s on 4 vCPUs (AMD EPYC).", "HSE06 single point with band energies (32 atoms, 18 k-points, bands at 7 k-points, spin-polarised): 78 s on 16 vCPUs (AMD EPYC).", "HSE06 single point, 3 runs (spin-polarised, cell with vacuum): from 1.9 min (96 atoms, 2 k-points) to 13 min (128 atoms, 2 k-points) on 16 vCPUs, summing to 17 min.", "Together these used 40 vCPU-hours.", "These runs were for 3 cuts of its faces together."]}}